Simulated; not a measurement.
{"formula": "Ba2TiSnO6", "space_group": "Fm-3m", "property": "point defect", "of": {"defect": "N on O's site"}, "method": {"name": "DD-RSH-CAM supercell at one k-point, with the atoms held where r²SCAN left them after a search in PBEsol, and corrected for its size", "program": "VASP 6.6.1, with our DFT code for the band gap and the permittivities, and pydefect 0.10.1 for the correction", "known_error": "Four deep acceptors' levels were 0.4 to 1.2 eV deeper than measured."}, "notes": ["Charges from +1 to −1 were calculated, in a supercell of 60 atoms whose images lie 9.9 Å apart. There, at one mean-value k-point, away from Γ, VASP relaxed ten defect structures with PBEsol, and then, with r²SCAN, the best at each charge that the defect held. A relaxation stops, often at its first step in the second functional, once it is predicted to gain under 4 meV more in the first or 8 meV in the second, and that gain is counted. One that runs out of steps may have up to 50 meV left. The size correction (after Kumagai and Oba) uses a static permittivity of 30.", "VASP then ran DD-RSH-CAM on three of the defect's structures and on the perfect cell, with the atoms held. Those are the states that were stable in r²SCAN or might become so, and the hybrid hasn't tested any other charge. The valence-band top is the perfect cell's highest level, moved by r²SCAN's step from its k-point to the true top, and the gap of 5.6 eV is DD-RSH-CAM's by our DFT code. These values leave out spin–orbit coupling, which hardly changes the ground state's gap. DD-RSH-CAM's share of exact exchange falls from 100% at short range to 20% at long range, which is the inverse of the crystal's electronic permittivity, and is half way between at 0.3 Å. Where a band edge is made of d levels whose shell isn't full, DD-RSH-CAM's gap can be far too wide: by 1 to 3 eV in the monoxides from MnO to NiO (Liu et al., 2020, J. Phys.: Condens. Matter 32, 015502). In our tests it is 0.7 eV too wide in TiO₂, whose shell is empty, and in LiCoO₂, whose cobalt has no moment, it is 6.5 eV where HSE06 gives 4.2.", "Each charge's spin was chosen at a k-point that splits degenerate levels, and in PBEsol unless another came close there, so a higher one may be the true one. Only the nearest neighbours are listed, so longer bonds may be left out.", "The remaining notes are on the crystal's structure and ground state.", "In a wide-gap oxide of Ti, V, Nb, Ta, Mo or W, the gap in r²SCAN is typically 0 to 15% below the measured edge of absorption, by our tests."], "caution": "Some of these results are doubtful; see the notes after them.", "structure": {"cell": {"a": 8.124}, "sites": [["Ba", "8c", 0.25, 0.25, 0.25], ["Ti", "4a", 0, 0, 0], ["Sn", "4b", 0.5, 0.5, 0.5], ["O", "24e", 0.2441, 0, 0]], "relaxed_in": "r²SCAN", "starting_structure": "a calculated one from the Alexandria database"}, "values": {"host_band_gap_eV": 5.58, "stable_charges": [1, 0, -1], "transition_levels": [{"charges": "+1/0", "above_valence_band_eV": 2.17, "below_conduction_band_eV": 3.41}, {"charges": "0/-1", "above_valence_band_eV": 2.57, "below_conduction_band_eV": 3.01}]}, "ground_state": {"method": "r²SCAN", "program": "our DFT code", "energy_above_hull_meV_per_atom": 0, "magnetic_order": "none"}, "notes_on_the_results": {"notes": ["As the Fermi level rises through the gap, the defect's charge goes from +1 to 0, then −1. (+1/0) lies 2.17 eV above the valence-band top and 3.41 eV below the conduction-band bottom. (0/−1) lies 2.57 eV above the valence-band top and 3.01 eV below the conduction-band bottom.", "Counting from the valence-band top, the study from r²SCAN's energies, in HSE06's gap of 4.5 eV, has (+1/0) at 1.37 eV; (0/−1) at 1.81 eV. That puts (+1/0) 3.12 eV and (0/−1) 2.68 eV below HSE06's conduction-band bottom.", "At a charge of −1, it has 1 Ti at 1.83 Å, 1 Sn at 2.07 Å and 4 Ba at 2.88 Å, where O had 1 Ti at 1.98 Å, 1 Sn at 2.08 Å and 4 Ba at 2.87 Å. At a charge of 0, with one unpaired electron and 72% of the atoms' spin on one N, it has 1 Ti at 2.02 Å, 1 Sn at 2.11 Å and 4 Ba at 2.89 Å, where O had 1 Ti at 1.98 Å, 1 Sn at 2.08 Å and 4 Ba at 2.87 Å. At a charge of +1, with two unpaired electrons and 73% of the atoms' spin on one N, it has 1 Ti at 2.13 Å, 1 Sn at 2.17 Å and 4 Ba at 2.93 Å, where O had 1 Ti at 1.98 Å, 1 Sn at 2.08 Å and 4 Ba at 2.87 Å.", "At a charge of +1, DD-RSH-CAM leaves a force of 0.8 eV/Å, net of any in the perfect cell, on an atom, so that state might gain up to some tenths of an eV by relaxing."]}, "run_times": {"this_property": ["Our DFT code, r²SCAN DFPT permittivity and Born charges with their ground state (10 atoms, 4×4×4 k-mesh, further k-points of its own for the field's response): 16 s on 4 vCPUs (AMD EPYC).", "Our DFT code, RPA@r²SCAN dielectric matrix at one q-point with its ground state (10 atoms, 4 k-points, 1,203 empty bands, 150 eV screening cutoff): 14 s on 16 vCPUs (Intel Xeon).", "Our DFT code, DD-RSH-CAM single point (10 atoms, 4×4×4 k-mesh): 22 s on 16 vCPUs (Intel Xeon).", "Our DFT code, HSE06 single point (10 atoms, 4×4×4 k-mesh): 8 s on 16 vCPUs (AMD EPYC).", "Our DFT code, r²SCAN single point with band energies (10 atoms, 5×5×5 k-mesh, bands at 4 k-points): 8 s on 4 vCPUs (Intel Xeon).", "Our DFT code, r²SCAN DFPT Γ-point phonons, permittivity and Born charges with their ground state (10 atoms, 4×4×4 k-mesh, further k-points of its own for the field's response): 24 s on 4 vCPUs (AMD EPYC).", "pydefect, finite-size charge corrections, 11 runs: 1 to 3 s each on 4 vCPUs (AMD EPYC), summing to 16 s.", "Its runs, timed or not, include those on the perfect crystal, and the semilocal search for the defect's structures."]}}